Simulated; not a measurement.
{"subject": "Diffusion of one In adatom at a B step (with a triangular microfacet) of Ru(0001)", "series": ["Adatoms at a B step (with a triangular microfacet) of Ru(0001), in which the adatom changes", "In adatoms at a B step (with a triangular microfacet) of metals' close-packed faces, in which the substrate's metal changes"], "substrate": "The cell has Ru₁₀₈ and one adatom, in 8.07 × 19.12 Å at 90°, and is 24.6 Å high. It was cut from the hcp crystal (a = 2.691 Å in PBEsol, and r²SCAN+rVV10's c/a of 1.577), with close-packed rows along x, and its lowest 54 atoms are held. The slab is the vicinal (1 0 -1 8) face, whose straight steps have no kinks and lie only four or five rows apart. The clean slab was relaxed in each semilocal method, also from one random shake, which found nothing lower by over 0.02 eV. No other reconstruction was tried, whatever the real face does.", "method": {"PBEsol": "Plane-wave PAW in the DFT code, with a cutoff of 420 eV (the middle of a smooth one), 4 × 2 k-points shifted off Γ, Gaussian smearing of 0.15 eV extrapolated to zero, and a dipole correction. Sites and saddles were run without spin, unless a test of each found a lower magnetic state. Each site and saddle is converged to 0.03 eV/Å on DFT's own forces, and each saddle's DFT curvature along its path is negative or nearly zero, unless a doubt says otherwise. Forces had an SCF tolerance of 1e-6 eV an atom, which is looser than the default. Each energy had the default, and the program's search for lower electronic states. In a magnetic slab that search keeps the order of the slab's moments.", "r²SCAN+rVV10": "Converged in the same way at its own lattice constant (+0.2%), with a cutoff of 450 eV. Its points began at PBEsol's, and it had no search of its own for other sites or paths.", "RPBE": "Converged in the same way at its own lattice constant (+1.6%), with a cutoff of 420 eV. Its points began at PBEsol's, and it had no search of its own for other sites or paths.", "search": "The learned potential PET-MAD-S v1.6.0, corrected to this case's 28 PBEsol points, proposed the structures. From 17 unlike places it found 6 sites and traced 5 paths between sites, and 3 exchanges with one surface atom, of which DFT followed the lowest if it came within about 0.6 eV of the hops. Every energy here is DFT's, but which sites a saddle joins, and the stability of each point in other directions, rest on that corrected potential. An exchange that DFT didn't follow can still end far below the adatom's lowest site.", "left_out": "The energies have no zero-point or thermal part, and no spin–orbit coupling. The cell is neutral, and the surface has no defects but those named."}, "known_errors": ["Against 5 measured barriers along steps, r²SCAN+rVV10's median error is 35% (0.27 eV), and against 10 measured Ehrlich–Schwoebel barriers it is 0.15 eV (120% of their mean size), with 0.68 eV the worst. PBEsol's are 39% and 136%, and RPBE's 30% and 98%. Always guessing the median measured value would err by 18% and 0.05 eV (44%), so both miss our marks. It was noticed afterwards that one measured descent probably counts from a trap at the step's brink. Counted so, r²SCAN+rVV10's median error falls to 0.10 eV (85%), which still misses. Real steps have kinks, at which descent can be easier. On flat faces, mostly of metals, r²SCAN+rVV10's barriers have a median error of 26% against 87 measurements, which misses our mark of 20%.", "Against 26 measured adsorption energies of metal atoms, nearly all on metals, r²SCAN+rVV10's median error is 26% (0.53 eV; always guessing the measured median gives 15%), and it binds too strongly in 21. That misses our mark of 10%.", "A harder search from other starts, begun on another potential, was made for 7 random cases of this sort (1 slower one had not ended, and may do worse). It changed none of 27 barriers by over 0.03 eV, and 1 more had a value in only one of the searches. Rearranged structures are only met by chance, and it met one over 0.1 eV below the usual search's lowest in none of those cases.", "In 4 random cases at steps, one more layer with a finer k-mesh and more vacuum changed barriers by a mean of 0.02 eV (4% of their mean size) and at most 0.05 eV, and adsorption energies by a mean of 0.01 eV (1% or less of their mean size) and at most 0.01 eV. It changed one case's Ehrlich–Schwoebel barriers by more, from +0.09 to -0.06 eV by a hop, and from -0.07 to -0.16 by exchange. Wider terraces weren't tried. "], "meanings": "An adsorption energy is from the clean slab and the free atom, and is negative where the atom binds. The terrace's hop runs along the step, between the first and second rows behind the edge's own. A barrier for descending counts from the lowest site at the brink, or from the terrace's if the brink has none. An Ehrlich–Schwoebel barrier is the descent's saddle less that of the terrace's hop. In an exchange the adatom takes the place of an atom of the edge, and pushes it out to the step's foot. Exchange on the terrace and along the foot isn't covered, though on some (100) faces it is the terrace's easier move.", "doubts": ["Some of these results are doubtful; see the notes after them."], "energies_eV": {"barrier for hopping on the terrace": {"PBEsol": 0.083, "r²SCAN+rVV10": 0.085, "RPBE": 0.052}, "barrier for hopping along the step's foot": {"PBEsol": 0.327, "r²SCAN+rVV10": 0.309, "RPBE": 0.239}, "barrier for descending by a hop": {"PBEsol": 0.412, "r²SCAN+rVV10": 0.399, "RPBE": 0.313}, "Ehrlich–Schwoebel barrier, by a hop": {"PBEsol": 0.427, "r²SCAN+rVV10": 0.448, "RPBE": 0.342}, "energy at the step's foot, from the terrace": {"PBEsol": -0.648, "r²SCAN+rVV10": -0.629, "RPBE": -0.439}, "adsorption energy at the step's foot": {"PBEsol": -4.168, "r²SCAN+rVV10": -4.167, "RPBE": -3.149}}, "agreement_between_methods": ["The barrier for hopping along the step's foot spans 0.088 eV among these 3 methods, or 30% of their mean size.", "The adsorption energy at the step's foot spans 1.019 eV among these 3 methods, or 27% of their mean size.", "They agree on the sign of each energy that more than one of them gives."], "rates_per_second": {"about": "At 25, 100, 250 and 400 °C, for crossing one copy of that saddle from the site that its barrier counts from, by transition-state theory with no tunnelling or recrossing. Every method takes PBEsol's prefactors, which treat the adatom alone, on a held slab, as a quantum harmonic oscillator. The prefactors haven't been checked against measurements, and an error of 0.1 eV in a barrier changes a rate 49-fold at 25 °C and 5.6-fold at 400 °C.", "hopping on the terrace": {"prefactor": "1.2e12, 1.2e12, 1.2e12, 1.2e12 (from vibrations of 1.5, 1.6 and 3.6 THz at the site, and 2.0 and 3.5 THz across the saddle)", "note": "The barrier is under 3 kT from 25 °C in RPBE, and from 100 °C in PBEsol and r²SCAN+rVV10. The motion is then no longer by separate hops, and the rate is only a scale.", "PBEsol": "4.9e10, 9.4e10, 2.0e11, 3.0e11", "r²SCAN+rVV10": "4.6e10, 8.9e10, 1.9e11, 2.9e11", "RPBE": "1.6e11, 2.5e11, 3.9e11, 5.1e11", "fastest_over_slowest": "3.6, 2.8, 2.1, 1.8"}, "hopping along the step's foot": {"prefactor": "1.7e12, 1.7e12, 1.7e12, 1.7e12 (from vibrations of 1.9, 3.2 and 3.7 THz at the site, and 3.4 and 4.0 THz across the saddle)", "PBEsol": "5.1e6, 6.6e7, 1.2e9, 6.1e9", "r²SCAN+rVV10": "1.0e7, 1.2e8, 1.8e9, 8.3e9", "RPBE": "1.6e8, 1.0e9, 8.5e9, 2.8e10", "fastest_over_slowest": "31, 15, 7, 4.6"}, "descending by a hop": {"prefactor": "1.1e12, 1.1e12, 1.1e12, 1.1e12 (from vibrations of 1.4, 1.5 and 3.6 THz at the site, and 1.9 and 3.7 THz across the saddle)", "PBEsol": "1.2e5, 3.0e6, 1.2e8, 9.0e8", "r²SCAN+rVV10": "2.0e5, 4.5e6, 1.6e8, 1.1e9", "RPBE": "5.6e6, 6.5e7, 1.1e9, 5.0e9", "fastest_over_slowest": "47, 22, 9, 5.5"}}, "sites_and_saddles_in_PBEsol": {"terrace site": {"nearest_neighbours_A": "2 Ru at 2.74, 1 Ru at 2.76", "distance_beyond_the_edge's_row_A": -3.77, "height_over_the_edge's_row_A": 2.26, "most_displaced_atom_of_the_slab": "Ru, by 0.06 Å", "adatom's_Bader_charge_e": 0.36, "adatom's_Hirshfeld_moment_muB": 0.0, "change_in_the_work_function_eV": -0.24, "atoms_around_the_adatom_A": "In 0.00 0.00 0.00; Ru -1.39 -0.31 -2.35; Ru 1.39 -0.31 -2.35; Ru 0.00 2.07 -1.82; Ru 0.00 -2.54 -2.86; Ru 2.69 2.02 -1.84; Ru -2.69 2.02 -1.84"}, "saddle on the terrace": {"energy_over_the_terrace_site_eV": 0.083, "nearest_neighbours_A": "1 Ru at 2.69, 1 Ru at 2.71, 1 Ru at 3.19", "distance_beyond_the_edge's_row_A": -3.34, "height_over_the_edge's_row_A": 2.33, "most_displaced_atom_of_the_slab": "Ru, by 0.05 Å", "adatom's_Bader_charge_e": 0.36, "adatom's_Hirshfeld_moment_muB": 0.0, "change_in_the_work_function_eV": -0.24, "adatom's_rough_share_of_the_motion_along_the_path": 0.99, "atoms_around_the_adatom_A": "In 0.00 0.00 0.00; Ru -0.60 -0.73 -2.52; Ru 0.79 1.66 -1.99; Ru -1.91 1.61 -1.98; Ru 2.12 -0.69 -2.50; Ru -0.57 3.78 -1.53; Ru -3.27 -0.68 -2.51"}, "site at the brink": {"energy_over_the_terrace_site_eV": 0.098, "nearest_neighbours_A": "1 Ru at 2.75, 2 Ru at 2.76", "distance_beyond_the_edge's_row_A": -1.49, "height_over_the_edge's_row_A": 2.29, "most_displaced_atom_of_the_slab": "Ru, by 0.05 Å", "adatom's_Bader_charge_e": 0.34, "adatom's_Hirshfeld_moment_muB": 0.0, "change_in_the_work_function_eV": -0.23, "atoms_around_the_adatom_A": "In 0.00 0.00 0.00; Ru -1.38 -0.23 -2.37; Ru 1.39 -0.23 -2.37; Ru 0.00 2.02 -1.89; Ru 0.00 -2.49 -2.87; Ru -2.69 1.96 -1.89; Ru 2.69 1.96 -1.89"}, "saddle of the descent by a hop": {"energy_over_the_terrace_site_eV": 0.51, "nearest_neighbours_A": "2 Ru at 2.69", "distance_beyond_the_edge's_row_A": 1.22, "height_over_the_edge's_row_A": 1.97, "most_displaced_atom_of_the_slab": "Ru, by 0.05 Å", "adatom's_Bader_charge_e": 0.36, "adatom's_Hirshfeld_moment_muB": 0.0, "change_in_the_work_function_eV": -0.25, "adatom's_rough_share_of_the_motion_along_the_path": 0.99, "atoms_around_the_adatom_A": "In 0.00 0.00 0.00; Ru 1.39 -0.74 -2.18; Ru -1.39 -0.74 -2.18; Ru 0.00 -2.89 -2.66; Ru 0.00 0.60 -3.93; Ru -4.04 -0.75 -2.20"}, "site at the step's foot": {"energy_over_the_terrace_site_eV": -0.648, "nearest_neighbours_A": "1 Ru at 2.78, 2 Ru at 2.79, 2 Ru at 2.83", "distance_beyond_the_edge's_row_A": 2.47, "height_over_the_edge's_row_A": 0.23, "most_displaced_atom_of_the_slab": "Ru, by 0.07 Å", "adatom's_Bader_charge_e": 0.33, "adatom's_Hirshfeld_moment_muB": 0.0, "change_in_the_work_function_eV": -0.05, "atoms_around_the_adatom_A": "In 0.00 0.00 0.00; Ru 0.00 -1.04 -2.58; Ru -1.37 1.26 -2.08; Ru 1.37 1.26 -2.08; Ru -1.36 -2.37 -0.74; Ru 1.36 -2.37 -0.74; Ru -2.69 -1.01 -2.52; Ru 2.69 -1.01 -2.52; Ru 0.00 3.55 -1.59"}, "saddle along the step's foot": {"energy_over_the_terrace_site_eV": -0.32, "nearest_neighbours_A": "1 Ru at 2.61, 1 Ru at 2.63, 2 Ru at 3.14", "distance_beyond_the_edge's_row_A": 2.51, "height_over_the_edge's_row_A": 0.37, "most_displaced_atom_of_the_slab": "Ru, by 0.14 Å", "adatom's_Bader_charge_e": 0.38, "adatom's_Hirshfeld_moment_muB": 0.0, "change_in_the_work_function_eV": -0.08, "adatom's_rough_share_of_the_motion_along_the_path": 0.98, "atoms_around_the_adatom_A": "In 0.00 0.00 0.00; Ru 0.00 1.30 -2.26; Ru 0.00 -2.49 -0.85; Ru -1.34 -1.02 -2.64; Ru 1.34 -1.02 -2.64; Ru -2.68 -2.38 -0.90; Ru 2.68 -2.38 -0.90; Ru -2.69 1.23 -2.23; Ru 2.69 1.23 -2.23; Ru -1.35 3.55 -1.74; Ru 1.35 3.55 -1.74"}}, "clean_surface": {"work_function_eV": {"PBEsol": 4.85, "r²SCAN+rVV10": 4.81, "RPBE": 4.54}, "largest_Hirshfeld_moment_of_an_atom_muB": {"PBEsol": 0.0, "r²SCAN+rVV10": 0.88, "RPBE": 0.0}}, "free_atom": {"moment_muB": {"PBEsol": 1.0, "r²SCAN+rVV10": 1.0, "RPBE": 1.0}}, "notes_on_the_results": {"doubts": ["For the site at the brink, the program warned in r²SCAN+rVV10 that it couldn't confirm the electronic state as the lowest.", "The clean slab is magnetic in r²SCAN+rVV10 (up to 0.88 μB on an atom), but not in PBEsol and RPBE. That magnetism may be an error of the functional, which its values then carry."]}, "run_times": ["r²SCAN+rVV10 relaxation of a bulk metal in the DFT code (2 atoms): 12 s on 8 vCPUs (AMD EPYC).", "r²SCAN+rVV10 relaxation of a clean slab (108 atoms): 201 s on one H100.", "PBEsol relaxation of a bulk metal in the DFT code (2 atoms): 8 s on 8 vCPUs (AMD EPYC).", "PBEsol relaxation of a clean slab, 2 runs (108 atoms): 13 to 35 s each on one H100.", "search for sites and paths on the learned potential PET-MAD-S v1.6.0 (109 atoms): 435 s on 8 vCPUs (AMD EPYC).", "PBEsol single points that steer the search in the DFT code, 4 runs (109 atoms): 14 to 21 s each on one H100.", "search for sites and paths on the learned potential PET-MAD-S v1.6.0, corrected to the DFT points so far, 3 runs (109 atoms): 273 to 555 s each on 8 vCPUs (AMD EPYC, Intel Xeon).", "PBEsol points that settle a minimum, and its search for lower states, in the DFT code, 3 runs (109 atoms): 43 to 60 s each on one H100.", "PBEsol points that settle a saddle, and its search for lower states, in the DFT code, 3 runs (109 atoms): 45 to 63 s each on one H100.", "PBEsol single point of a clean slab, with the search for lower states, in the DFT code (108 atoms): 27 s on one H100.", "PBEsol states of a free atom in the DFT code (1 atoms): 49 s on 8 vCPUs (AMD EPYC).", "PBEsol single points for the adatom's vibrations in the DFT code, 6 runs (109 atoms): 25 to 38 s each on one H100.", "r²SCAN+rVV10 single point of a clean slab, with the search for lower states, in the DFT code (108 atoms): 150 s on one H100.", "r²SCAN+rVV10 states of a free atom in the DFT code (1 atoms): 169 s on 8 vCPUs (AMD EPYC).", "r²SCAN+rVV10 points that settle a minimum, and its search for lower states, in the DFT code, 3 runs (109 atoms): 174 to 264 s each on one H100.", "r²SCAN+rVV10 points that settle a saddle, and its search for lower states, in the DFT code, 3 runs (109 atoms): 183 to 219 s each on one H100.", "RPBE relaxation of a bulk metal in the DFT code (2 atoms): 8 s on 8 vCPUs (AMD EPYC).", "RPBE relaxation of a clean slab, 2 runs (108 atoms): 15 to 30 s each on one H100.", "RPBE single point of a clean slab, with the search for lower states, in the DFT code (108 atoms): 28 s on one H100.", "RPBE states of a free atom in the DFT code (1 atoms): 86 s on 8 vCPUs (AMD EPYC).", "RPBE points that settle a minimum, and its search for lower states, in the DFT code, 3 runs (109 atoms): 39 to 46 s each on one H100.", "RPBE points that settle a saddle, and its search for lower states, in the DFT code, 3 runs (109 atoms): 46 to 54 s each on one H100."]}